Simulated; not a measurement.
{"formula": "Ca2RhPtSn4", "space_group": "Amm2", "property": "plasma frequency and Fermi velocity", "method": {"name": "r²SCAN", "program": "The DFT code and BoltzTraP2 26.3.1", "known_error": "In our tests on 28 metals, its plasma frequencies missed the measured ones by 13% in the median and were mostly too high, most of all in the magnets Fe and FeSn, at 1.7 and 2.6 times the measured."}, "notes": ["BoltzTraP2 interpolated the bands from 1313 irreducible k-points. The sums over the Fermi surface are at 300 K, without spin–orbit coupling. The plasma frequency is Drude's, unscreened. All electrons are taken to have one mean free path λ, which isn't calculated. Correlations that make electrons heavier are left out."], "structure": {"cell": {"a": 7.573, "b": 4.359, "c": 10.965}, "sites": [["Ca", "2a", 0, 0, 0], ["Ca", "2b", 0.5, 0, 0.1346], ["Rh", "2a", 0, 0, 0.2754], ["Pt", "2b", 0.5, 0, 0.8575], ["Sn", "4c", 0.2006, 0, 0.7097], ["Sn", "4c", 0.2923, 0, 0.4212]], "relaxed_in": "r²SCAN", "starting_structure": "a calculated one from the Open Quantum Materials Database"}, "values": {"plasma_frequency_eV": 4.32, "rms_fermi_velocity_1e5_m_per_s": 6.7, "resistivity_times_mean_free_path_1e-16_ohm_m2": 18.6, "lowest_plasma_frequency_eV": 3.93, "highest_plasma_frequency_eV": 4.65, "resistivity_times_mean_free_path_along_best_axis_1e-16_ohm_m2": 15.3, "resistivity_times_mean_free_path_along_worst_axis_1e-16_ohm_m2": 22.6}, "ground_state": {"method": "r²SCAN", "program": "dft", "energy_above_hull_meV_per_atom": 0, "magnetic_order": "none"}, "notes_on_the_results": {"notes": ["The plasma frequency is 4.65 eV along a, 4.35 along b and 3.93 along c, with a root mean square of 4.32. On their own k-mesh, these sums have 0.36 states per eV and atom at the Fermi level.", "The resistivity times λ is 15.3 × 10⁻¹⁶ Ω m² along a, 19.3 along b and 22.6 along c, with a harmonic mean of 18.6."]}, "run_times": {"this_property": ["r²SCAN single point with band energies (8 atoms, 240 k-points, bands at 90 k-points): 37 s on 4 vCPUs (AMD EPYC).", "r²SCAN single point with band energies, 6 runs (8 atoms, 240 k-points): from 17 s (bands at 228 k-points) to 38 s (bands at 1,313 k-points) on 16 vCPUs (AMD EPYC), summing to 2.5 min.", "BoltzTraP2, band interpolation and Boltzmann transport, 4 runs (8 atoms): from 7 s (4 bands, 90 irreducible k-points) to 12 s (5 bands, 1,313 irreducible k-points) on 4 vCPUs (AMD EPYC), summing to 35 s.", "Together these used 45 vCPU-minutes."]}}